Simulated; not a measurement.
{"formula": "Pb", "space_group": "Fm-3m", "property": "relaxed structure and ground state", "method": {"name": "r²SCAN+D3", "program": "dft", "in_general": "The crystal is relaxed with density functional theory in a plane-wave PAW code, using r²SCAN+D3, with spin. That is r²SCAN, a meta-GGA functional, with the D3(BJ) correction for dispersion forces. DFT starts from a learned potential's guess (PET-MAD or PET-OMat) where that lies near the starting structure, and from the starting structure too where the guess goes far. A few collinear magnetic orders are tried wherever a moment survives, and the relaxation keeps the starting symmetry unless such an order lowers it. All this is at 0 K, for perfectly ordered crystals, without zero-point energy, spin–orbit coupling or a Hubbard U. D3 adds an attraction between pairs of atoms, whose strength goes by their elements and their numbers of neighbours. It is used with Becke–Johnson damping and without its three-body term. D4 has one, but its pair terms differ too, since they depend on charges and have other fitted numbers. In the binding between layers, chains or molecules, that difference outweighed the triples in about half of 38 crystals that we compared. For some elements the pairs' strength can change abruptly with the number of neighbours, which put steps of up to 75 meV per atom in the energies of their measured crystals as we scaled the cells. Such steps turned up with Cr, Mn, Fe, Co, Ni, Ge, Mo, Tc, Ru, Pd, In, Sn, W, Re, Tl and Pb, though seldom with some of them."}, "notes": ["The dispersion term of r²SCAN+D3 can change abruptly with an atom's number of neighbours. As we scaled measured crystals' cells, this put steps of up to 6 meV per atom in the energies of some with Pb. We didn't check this crystal or its elements' references for such a step. One could make its cell and energy wrong."], "structure": {"cell": {"a": 4.959}, "sites": [["Pb", "4a", 0, 0, 0]], "relaxed_in": "r²SCAN+D3", "starting_structure": "a measured one from the Crystallography Open Database", "before_relaxation": {"space_group": "Fm-3m", "cell": {"a": 4.95}, "sites": [["Pb", "4a", 0, 0, 0]]}}, "values": {"volume_Å3_per_atom": 30.49, "density_g_per_cm3": 11.28, "formation_energy_eV_per_atom": 0.0, "band_gap_eV": 0.0, "magnetic_order": "none"}, "measured": ["Measured at an unlisted temperature: a = 4.950 Å (Bouad et al., Journal of Solid State Chemistry 173, 189, 2003; COD 1531228). The relaxed volume is 0.6% larger."], "notes_on_the_results": {"notes": ["Relaxed Pb: space group Fm-3m, 1 atom in the primitive cell, 30.49 Å³ per atom, 11.28 g/cm³", "Neighbours: Pb has 12 Pb at 3.51 Å [cuboctahedron].", "Formation energy: 0.000 eV per atom, from fcc Pb (space group Fm-3m).", "Magnetism: no moments survive from a start with parallel spins.", "Band gap (r²SCAN+D3): none, so it is a metal. The density of states at the Fermi level, averaged over about 0.1 eV, is 0.48 per eV per atom."]}, "run_times": {"this_calculation": ["r²SCAN+D3 single point (1 atom, 7×7×7 k-mesh, spin-polarised): 3 s on 4 vCPUs (AMD EPYC).", "r²SCAN+D3 relaxation, 2 runs (1 atom): 5 s (19×19×19 k-mesh, 3 steps) and 6 s (14×14×14 k-mesh, 4 steps) on 4 vCPUs (AMD EPYC).", "r²SCAN+D3 single point with band energies (1 atom, 11×11×11 k-mesh, bands at 232 k-points): 2 s on 4 vCPUs (AMD EPYC).", "s-dftd3, D3 dispersion energies at several volumes (1 atom): 2 s on 4 vCPUs (AMD EPYC).", "Together these used 72 vCPU-seconds."]}}